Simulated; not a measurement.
{"formula": "Cs2TiSe3", "space_group": "Cmcm", "property": "refractive index and optical absorption", "method": {"name": "r²SCAN+rVV10 by independent particles, moved to HSE06's gap, without excitons, local fields, phonons or spin–orbit coupling", "program": "dft", "known_error": "In our tests on 54 crystals with direct gaps over 1.2 eV, it missed the refractive index measured below the gap by 3% on average, while Abbe numbers were about a quarter too high, and absorption near the edge was often only half the measured."}, "notes": ["The onsets share the error of HSE06's gap. In our tests on 150 semiconductors to which it gave 1 to 4 eV, HSE06 missed the measured gap by 0.3 eV on average, and was up to about 1 eV too narrow in ionic ones.", "Coordinates of k are in the reciprocal axes of the conventional cell.", "The remaining notes are on the crystal's structure and ground state.", "The gap in r²SCAN+rVV10 is typically 20 to 30% too narrow, by our tests."], "structure": {"cell": {"a": 12.816, "b": 9.414, "c": 6.821}, "sites": [["Cs", "8g", 0.1532, 0.1638, 0.25], ["Ti", "4c", 0, 0.5794, 0.25], ["Se", "4c", 0, 0.8296, 0.25], ["Se", "8e", 0.3672, 0, 0]], "relaxed_in": "r²SCAN+rVV10", "starting_structure": "a calculated one from the Alexandria database"}, "values": {"refractive_index_at_long_wavelengths": 2.36, "electronic_permittivity": 5.59, "refractive_index_at_589_nm": 2.28, "refractive_index_at_589_nm_by_polarisation": {"along a": 2.4, "along b": 2.53, "along c": 1.9}, "birefringence_at_long_wavelengths": 0.385, "birefringence_at_589_nm": 0.624, "abbe_number": null, "onset_of_direct_absorption_at_1_per_μm_eV": 1.75, "onset_above_band_gap_eV": 0.0, "onset_of_direct_absorption_at_10_per_μm_eV": 1.84, "direct_absorption_at_589_nm_per_μm": 6.6, "efficiency_of_an_ideal_solar_cell_0.5_μm_thick_by_direct_absorption_percent": 27.7}, "ground_state": {"method": "r²SCAN+rVV10", "program": "dft", "energy_above_hull_meV_per_atom": 0, "magnetic_order": "none"}, "notes_on_the_results": {"notes": ["Every transition is moved up by 0.59 eV, which makes the least direct gap 1.75 eV, as in HSE06. That is also its band gap.", "The transition across r²SCAN+rVV10's least direct gap, at the zone-boundary point k = (1, 0, 0), is weak: its Kane energy 2|p|²/m is 0.95 eV, as a mean over polarisations (0.00 along a, 0.00 along b and 2.9 along c). The first transition at that point whose mean Kane energy is 1 eV or more lies 0.80 eV higher. But absorption is strong just above that gap, so the transition across the least direct gap doesn't describe the edge.", "Some polarisation reaches 1 per μm at 1.75 eV, and at 2.63 eV all of them do, a spread of 0.87 eV. By axis, it is first reached at 2.52 eV along a, 2.63 eV along b and 1.75 eV along c.", "Up to 9 eV, the mean ε₂, smoothed by 0.1 eV, has 6 peaks, of which the lowest in energy and the most prominent are 3.4 at 1.9 eV, 6.2 at 3.4 eV, 5.0 at 4.9 eV and 5.4 at 6.8 eV.", "Light of 589 nm lies above the direct gap, so the index there is the real part of a complex one, which we haven't tested and which can change fast with the wavelength. The mean index doesn't rise from 656 nm to 486, where it is 2.80 and 2.79, so it has no Abbe number.", "The mean indices, the absorption, its onsets and the efficiency are from n and k averaged over the three principal polarisations, whose permittivities are the eigenvalues of the complex tensor. The electronic permittivity is the mean of those eigenvalues in the static limit, and so needn't be the mean index squared. At 589 nm the three polarisations have indices of 1.90, 2.40 and 2.53, and coefficients 4πk/λ of 20, 0.08 and 0.04 per μm. Where the polarisations differ much, a real film or powder can be far from their mean, depending on its grains' size and orientation.", "Sunlight (AM1.5G) offers 20.9 mA/cm² above the band gap of 1.75 eV, of which a film 500 nm thick on a mirror, with no reflection at its front, absorbs 20.7. With only the radiative loss of a perfect absorber with that gap, a film's efficiency would be 27.7%.", "The remaining notes are on the crystal's structure and ground state.", "An estimate puts this formula's other structure higher. It rests on a stored DFT result in the DFT code's r²SCAN, shifted by a fit to the scale of the DFT code's r²SCAN+rVV10. Only the shift depends on a structure that a learned potential relaxed."]}, "run_times": {"this_property": ["HSE06 single point with band energies (12 atoms, 36 k-points, bands at 2 k-points): 19 s on 16 vCPUs (AMD EPYC).", "r²SCAN+rVV10 single point with independent-particle optics (12 atoms, 36 k-points, 159 bands, k·p interpolation between the k-points): 66 s on 4 vCPUs (Intel Xeon).", "r²SCAN+rVV10 single point with independent-particle optics (12 atoms, 36 k-points, 1 k-point for the optics, 31 empty bands): 37 s on 4 vCPUs (Intel Xeon).", "Together these used 12 vCPU-minutes."]}}